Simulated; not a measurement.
{"property": "capture of carriers at a defect's level", "host": "β-Si₃N₄", "formula": "Si3N4", "space_group": "P6_3/m", "defect": "C on a site of Si next to a vacancy of N", "symbol": "C_Si–v_N", "level": "(0/-1)", "lies_on": "site 2 of N's 2 kinds (3 Si at a mean 1.74 Å in the crystal)", "method": "Every value is calculated by DFT, and not measured, in our plane-wave PAW DFT code. Each is under its method's name: the screened hybrid HSE06; DD-r²SCAN, which is r²SCAN with a share of 1/ε∞ = 0.248 of unscreened exact exchange; the middle-range hybrid HISS; or plain r²SCAN, whose gap is too narrow. The cell has 168 sites, on r²SCAN's lattice, with one mean-value k-point and smooth cutoffs centred on 480 eV (HSE06 and HISS) and 510 eV (DD-r²SCAN and r²SCAN). Each charge's start came from a search of many sites, shapes and spins in r²SCAN and HSE06, on an earlier build. HSE06 relaxed those starts. To find two states that a downhill path joins, one charge's structure is then given the other charge and relaxed. Each method relaxed both states at those spins, and followed each along the line through the minima, with closed shells kept unpolarised. Lower electronic states were searched for at both minima's structures, and not at the other points. The points take a looser SCF tolerance than the default, which moved a test's energy by under 0.2 meV. Where the carrier leaves its orbital on the defect, the difference of the two curves is extended as a straight line. Levels have Kumagai and Oba's correction (Phys. Rev. B 89, 195205), and count from that method's own band edges. The ions beyond the cell are added, as a second vibration that a point charge displaces, to the relaxation energies, Huang–Rhys factors, light, barriers and cross-sections. Cross-sections follow Alkauskas, Yan and Van de Walle (Phys. Rev. B 90, 075202), on each method's anharmonic curves. All take HSE06's electron–phonon coupling with the bands within 26 meV of the edge, uncorrected for the cell's charge, and a point charge's Sommerfeld factor at HSE06's harmonic mean mass. That analysis is by our own code. There is no spin–orbit coupling, dispersion term, vibrational entropy or narrowing of the gap by vibrations.", "lab_check": {"result": "This kind missed most of the marks that were set before it was compared with measurements. Only its levels passed. The figures are HSE06's, mostly for Si, Ge and GaN, and no gate oxide or silicon nitride was checked.", "levels": "Passed in HSE06 and DD-r²SCAN, and missed in the other two. 55 of 57 were found, and missed by 0.13 eV on average (10% of the gap), and by up to 0.67. DD-r²SCAN's missed by 0.13, HISS's by 0.18 and r²SCAN's by 0.28. Differences within a host missed by 0.14 eV, which is 90% of their mean size, though those over 0.2 eV had the right sign in 93% of pairs. The only three in oxides (Ga₂O₃ and ZnO) were all about 0.4 eV too shallow (34 to 71% of their depth). HSE06's gaps of GaN and AlN are 8% too narrow, and the other hybrids' 5 to 16% too wide. Oxides' gaps may be further off.", "relaxation_energies": "Missed. 20 were too large by 0.17 eV on average (53% of the measured mean), as an offset and not a factor, and the other hybrids' were larger still. In GaN about 0.07 eV of that comes from how the measured ones are defined. Changes within a host were good to 28%, and those over 0.1 eV had the right sign in 96% of pairs. Ten phonon energies were 37% too low, largely as they leave out the ions beyond the cell.", "light": "Missed. All 16 energies were too low, by 0.45 eV on average (17%; DD-r²SCAN's missed by 12% and HISS's by 11%) and by up to 1.3 in ZnO, though changes over 0.2 eV within a host all had the right sign. Ten widths in GaN were within 11% on average, but their order was unreliable.", "cross_sections": "Missed badly. 30 of 44 got a value. The 16 that release under three times their relaxation energy were off by a median factor of 10, and by up to 10⁵. The other 14 were off by a median factor of about 6,000, and by up to 10¹⁰ or more, nearly all too low, as were all 7 at attractive centres.", "barriers": "Missed. The cross-sections' own had a value for only 11, which missed by 0.02 eV on average, or as much as their size. Of the 16 classical barriers on the curves, 8 were under 0.1 eV, and the rest were 0.12 to 2.3 eV. So a high barrier or a small cross-section here doesn't show that the real capture is slow."}, "known_error": "A random sample, of 69 levels of 25 defects, was repeated in HSE06 in a cell about twice as large, at one k-point. In gaps over 2 eV the levels moved by 0.3% of the gap on average, the relaxation energies by 1.5% of their mean and the barriers by 5% of theirs. In narrower gaps those were 1.3%, 7% and 27%, the last mostly in a few cases. Cross-sections typically moved under twofold, but at worst by over 10⁵ (in Ge). By the later, fuller set of those repeats, about one in nine distances between the minima, and one in seven Huang–Rhys factors, moved by 10% or more. Searching 26 crossings in all coordinates changed their barriers by about 20% of their mean, and lowered 5 by over 0.1 eV. In a small cell, VASP's HSE06 repeated 172 sums of the two relaxation energies to 0.3% of their mean in the wider gaps, and to 0.5% in the narrower. In one more it ended in another electronic state, and was 55% higher. A barrier that rests on an extended curve is rough. Searching 61 defects again, with three times the random moves, found a lower state at 7 of their 183 stable charges (4%).", "definitions": "Q is the mass-weighted distance along the straight line from the higher charge's minimum (x = 0) to the lower's (x = 1). A charge's relaxation energy is its energy at the other's structure above its own minimum. Its phonon energy is from the cell's curvature along Q about that minimum, and its Huang–Rhys factor counts the phonons in its relaxation. A barrier on the curves is the least classical energy at which the two states meet, with the carrier at its band's edge. Tunnelling or a crossing off the line can make a real activation energy far lower, and a repulsive centre's field adds to it. Marcus's is (released − λ)²/4λ, for the mean relaxation energy λ, where the two are within twofold. A capture is inverted if it releases more than the final charge's relaxation energy. Light's energies are vertical ones, between the level and that band's edge. They're given where they lie in the gap and both charges keep the carrier on the defect, and don't show that it glows. A width is at half height, for a Gaussian. It takes one vibration along the line for all those in the cell, and so is narrower than they would give wherever soft and stiff ones both take part. A cross-section is for direct capture by many phonons alone, into one final structure, and is the coefficient over √(3kT/m), with the density-of-states mass. It leaves out capture through excited or hydrogen-like states, other vibrations, Auger capture and light, so a real one can be far larger. The carrier is taken to be in its band, though many oxides trap holes by themselves. A host's atom between the sites, with an empty site beside it, has sometimes just swung aside by about 1 Å, with its bonds whole. A small v is a vacancy.", "notes_with_values_in_HSE06_unless_they_name_another_method": ["Some of these results are doubtful; see the notes after them."], "band_gap_eV": {"HSE06": 5.77, "DD-r²SCAN": 6.95, "HISS": 6.62, "r²SCAN": 4.99}, "level_above_valence_band_eV": {"HSE06": 3.53, "DD-r²SCAN": 4.22, "HISS": 4.2, "r²SCAN": 2.91}, "distance_between_the_minima_u½Å": {"HSE06": 1.22, "DD-r²SCAN": 1.24, "HISS": 1.22, "r²SCAN": 1.23}, "longest_move_of_an_atom_Å": {"HSE06": 0.25, "DD-r²SCAN": 0.25, "HISS": 0.25, "r²SCAN": 0.25}, "part_of_each_relaxation_energy_from_ions_beyond_the_cell_eV": 0.21, "states": [{"charge": 0, "net_spin_μB": 1, "structure_in_HSE06": "One C lies 0.38 Å from a 4-fold site of Si, with 3 N at 1.44 to 1.47 Å. A 3-fold site of N is empty, 2.12 Å from the C.", "relaxation_energy_eV": {"HSE06": 1.14, "DD-r²SCAN": 1.23, "HISS": 1.23, "r²SCAN": 1.13}, "phonon_energy_meV": {"HSE06": 66, "DD-r²SCAN": 69, "HISS": 70, "r²SCAN": 66}, "Huang_Rhys_factor": {"HSE06": 16.0, "DD-r²SCAN": 16.0, "HISS": 16.0, "r²SCAN": 15.0}}, {"charge": -1, "net_spin_μB": 0, "structure_in_HSE06": "One C lies on a 4-fold site of Si, with 3 N at 1.54 to 1.55 Å. A 3-fold site of N is empty, 1.87 Å from the C. Of the host's other atoms, these have drawn together: Si–Si from 3.05 to 2.48 Å.", "relaxation_energy_eV": {"HSE06": 1.01, "DD-r²SCAN": 1.08, "HISS": 1.07, "r²SCAN": 1.01}, "phonon_energy_meV": {"HSE06": 74, "DD-r²SCAN": 76, "HISS": 77, "r²SCAN": 73}, "Huang_Rhys_factor": {"HSE06": 12.0, "DD-r²SCAN": 13.0, "HISS": 13.0, "r²SCAN": 13.0}}], "electron_capture": {"reaction": "C_Si–v_N(0) + e⁻ → C_Si–v_N(-1)", "centre": "neutral", "energy_released_eV": {"HSE06": 2.23, "DD-r²SCAN": 2.73, "HISS": 2.43, "r²SCAN": 2.08}, "barrier_on_the_curves_eV": {"DD-r²SCAN": "not found, as the level stops moving"}, "Marcus's_barrier_eV": {"HSE06": 0.31, "DD-r²SCAN": 0.53, "HISS": 0.36, "r²SCAN": 0.24}, "emitted_light_eV": {"HSE06": 1.22, "DD-r²SCAN": 1.65, "HISS": 1.36, "r²SCAN": 1.07}, "its_width_at_0_K_eV": {"HSE06": 0.61, "DD-r²SCAN": 0.63, "HISS": 0.63, "r²SCAN": 0.61}, "absorbed_light_that_frees_the_carrier_eV": {"HSE06": 3.38, "DD-r²SCAN": 3.96, "HISS": 3.65, "r²SCAN": 3.21}, "direct_multiphonon_cross_section_at_300_K_cm²": {"HSE06": 6.1e-18, "HISS": 1.6e-18, "r²SCAN": 3.4e-17}, "its_range_among_the_hybrids_in_decades": 0.6, "in_HSE06": {"coupling_eV_per_u½Å": 0.068, "coupling_taken_at": "C_Si–v_N(-1)", "Sommerfeld_factor_at_300_K": 1.0, "coefficient_at_300_K_cm³_per_s": 8.5e-11, "cross_section_cm²": {"150 K": 6.1e-18, "450 K": 9.4e-18}, "its_activation_energy_near_300_K_eV": 0.02}}, "hole_capture": {"reaction": "C_Si–v_N(-1) + h⁺ → C_Si–v_N(0)", "centre": "attractive", "energy_released_eV": {"HSE06": 3.53, "DD-r²SCAN": 4.22, "HISS": 4.2, "r²SCAN": 2.91}, "barrier_rests_on_an_extended_curve_in": "DD-r²SCAN and HISS", "Marcus's_barrier_eV": {"HSE06": 1.4, "DD-r²SCAN": 2.04, "HISS": 2.03, "r²SCAN": 0.79}, "emitted_light_eV": {"HSE06": 2.39, "DD-r²SCAN": 2.99, "HISS": 2.97, "r²SCAN": 1.78}, "its_width_at_0_K_eV": {"HSE06": 0.73, "DD-r²SCAN": 0.77, "HISS": 0.78, "r²SCAN": 0.72}, "absorbed_light_that_frees_the_carrier_eV": {"HSE06": 4.54, "DD-r²SCAN": 5.3, "HISS": 5.27, "r²SCAN": 3.92}, "doubts_on_the_cross_section": "In HSE06 the capture releases over three times its relaxation energy, where one vibration gives far too little, and other routes usually take over. An attractive centre often captures much faster through its hydrogen-like states.", "direct_multiphonon_cross_section_at_300_K_cm²": {"HSE06": 4.3e-21, "DD-r²SCAN": 3.3e-24, "HISS": 1.1e-23, "r²SCAN": 3.5e-18}, "its_range_among_the_hybrids_in_decades": 3.1, "in_HSE06": {"coupling_eV_per_u½Å": 0.066, "coupling_taken_at": "C_Si–v_N(0)", "Sommerfeld_factor_at_300_K": 21.0, "coefficient_at_300_K_cm³_per_s": 5e-14, "cross_section_cm²": {"150 K": 4.6e-21, "450 K": 9.5e-21}, "its_activation_energy_near_300_K_eV": 0.03}}, "agreement_between_methods": {"the_level_lies": {"in the gap's upper half": "HSE06, DD-r²SCAN, HISS and r²SCAN"}, "the_lower_barrier_on_the_curves_is": {"the electron's": "HSE06, HISS and r²SCAN"}, "the_electron's_capture_is": {"inverted": "HSE06, DD-r²SCAN, HISS and r²SCAN"}, "the_hole's_capture_is": {"inverted": "HSE06, DD-r²SCAN, HISS and r²SCAN"}, "range_of_λ_among_the_hybrids_as_percent_of_its_mean": 7}, "atoms_in_HSE06": {"orbital_that_takes_the_carrier": "By Löwdin's projections at x = 0.5 and one k-point, which can make like atoms differ, it has 57% on C1 (mostly p) and 9% on N1 (mostly p), and 1% on the half of the atoms that is furthest from the defect.", "bonds_and_near_distances_that_change_most_Å_from_0_to_-1": ["Si2–C1 3.184 → 2.890", "Si1–C1 3.338 → 3.071", "Si2–Si1 2.619 → 2.485", "N1–C1 1.443 → 1.542", "N2–C1 1.466 → 1.544", "N3–C1 1.469 → 1.547", "Si4–N1 1.778 → 1.734", "Si3–N1 1.759 → 1.716"], "shortest_distances_between_a_vacancy's_neighbours_Å": ["Si–Si 2.62 → 2.48 (3.05 in the perfect crystal)", "Si–C 3.18 → 2.89 (2.91 in the perfect crystal)", "Si–C 3.34 → 3.07 (3.05 in the perfect crystal)"], "columns": "atom | place at x = 0, in Å from the defect's middle | move to x = 1, in Å | moments at x = 0 and 1, in μB | Bader charges likewise", "nearest_atoms": ["C1 | 0.02 -0.59 -0.88 | -0.01 0.13 0.21 | 0.51 0.00 | 0.98 0.56", "N1 | 1.23 -1.34 -0.68 | 0.03 -0.01 -0.02 | 0.12 0.00 | -1.89 -1.97", "N2 | 0.00 0.40 -1.96 | -0.02 0.01 0.01 | 0.06 0.00 | -1.92 -1.98", "N3 | -1.24 -1.33 -0.66 | -0.01 -0.04 0.01 | 0.07 0.00 | -1.92 -1.98", "Si1 | -0.19 2.14 1.03 | 0.00 -0.06 0.02 | 0.02 0.00 | 2.42 2.37", "Si2 | 0.02 -0.15 2.28 | 0.00 0.04 -0.08 | 0.03 0.00 | 2.34 2.30", "Si3 | 1.13 -3.09 -0.60 | 0.00 0.04 -0.01 | 0.02 0.00 | 3.18 3.18", "Si4 | 2.90 -0.71 -0.60 | -0.01 -0.02 0.00 | 0.02 0.00 | 3.18 3.17"]}, "curves_in_HSE06": {"columns": "x | Q in u½Å | the cell's energy in eV above its own minimum, of C_Si–v_N(0) | of C_Si–v_N(-1). Brackets mark a point that the curve leaves out, as one charge's electrons are changing their state there or before it, and a dash one that wasn't obtained.", "points": ["-2.34 | -2.86 | 2.716 | –", "-1.69 | -2.07 | 1.409 | (3.107)", "-0.95 | -1.17 | 0.523 | 2.167", "-0.40 | -0.49 | 0.113 | 1.388", "0.00 | 0.00 | 0.000 | 0.804", "0.25 | 0.31 | 0.053 | 0.483", "0.50 | 0.61 | 0.221 | 0.227", "0.75 | 0.92 | 0.514 | 0.059", "1.00 | 1.22 | 0.935 | 0.000", "1.39 | 1.70 | 1.827 | 0.155", "1.76 | 2.15 | 2.921 | 0.608", "2.14 | 2.62 | 4.247 | 1.400", "2.55 | 3.12 | (5.782) | 2.592"]}, "host_crystal": {"primitive_cell_Å": ["0.0000 0.0000 -2.9061", "3.8027 -6.5865 0.0000", "-7.6055 0.0000 0.0000"], "supercell_matrix": [[0, 2, 1], [0, 1, -1], [-4, -1, 0]], "nearest_image_Å": 13.2, "means_over_directions_in_r²SCAN": {"optical_permittivity": 4.02, "static_permittivity": 7.75, "mean_longitudinal_optical_phonon_meV": 130}, "masses_of_one_band_and_valley_in_HSE06": {"electron": {"density_of_states": 0.71, "harmonic_mean": 0.47}, "hole": {"density_of_states": 1.0, "harmonic_mean": 0.96}}}, "notes_on_the_results": {"notes_with_values_in_HSE06_unless_they_name_another_method": ["This C_Si–v_N(0) lies 0.12 eV above the lowest that was found at that charge, which lies on site 1 of N's 2 kinds (3 Si at a mean 1.73 Å in the crystal). The level between the two charges' lowest states, which needs a change of site, is at 3.65 eV from the valence band's edge.", "In DD-r²SCAN the level stops moving along the line before it reaches the conduction band. An excited state, which an extended curve may follow, or other motions could still take it there, so this doesn't show that electrons are captured slowly."]}, "run_times": ["HSE06 relaxation and search for lower electronic states in our DFT code, 4 runs (167 atoms): 16 to 22 s each on one H100.", "HSE06 in our DFT code: both charges' relaxations, the points of both curves, and the searches for lower electronic states (167 atoms): 119 s on one H100.", "HSE06 relaxation of the perfect supercell, and band edges in the primitive cell, in our DFT code (168 atoms): 27 s on one H200.", "HSE06 electron–phonon couplings with the band edges in our DFT code (167 atoms): 114 s on one H100.", "DD-r²SCAN in our DFT code: both charges' relaxations, the points of both curves, and the searches for lower electronic states (167 atoms): 141 s on one H100.", "DD-r²SCAN relaxation of the perfect supercell, and band edges in the primitive cell, in our DFT code (168 atoms): 17 s on one H200.", "HISS in our DFT code: both charges' relaxations, the points of both curves, and the searches for lower electronic states (167 atoms): 159 s on one H100.", "HISS relaxation of the perfect supercell, and band edges in the primitive cell, in our DFT code (168 atoms): 37 s on one H200.", "r²SCAN in our DFT code: both charges' relaxations, the points of both curves, and the searches for lower electronic states (167 atoms): 530 s on 32 vCPUs (AMD EPYC 9755).", "r²SCAN relaxation of the perfect supercell, and band edges in the primitive cell, in our DFT code (168 atoms): 12 s on 32 vCPUs (AMD EPYC)."]}